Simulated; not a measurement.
{"material": "amorphous Al₀.₈Y₀.₂O₁.₅ on GaN", "family": "amorphous insulators on GaN and silicon carbide", "design": {"channel": "GaN", "host": "Al", "guest": "Y", "share": 0.2, "nitrogen": 0}, "what": "one periodic stack of amorphous Al₀.₈Y₀.₂O₁.₅ and GaN(0001), with two interfaces", "formula": "Al40Ga120Y10H18N120O84", "method": "Quenched from the melt with the learned potential PET-MAD, and partly relaxed in r²SCAN with the channel's inner planes held. The barriers use this stack's line-up, HSE06 edges for the channel, and dielectric-dependent PBE0 edges for the vibrating glass. The channel is two mirrored halves, whose backs are capped with hydrogen and face each other across a gap.", "check_against_measurements": {"summary": "Barriers for holes were compared with 18 photoemission values from three groups, mostly of simple oxides on GaN. A change of insulator within one group's values was 0.63 eV off, against 1.03 eV for predicting no change, but among the metal oxides alone it was hardly better than predicting no change. Barriers for electrons failed the same check (1.6 eV off, no better than no change), and oxynitrides, the interface's own dipole and the other properties are unchecked.", "properties": {"barrier for holes": {"bar": "missed, with an error in a change of 0.63 eV, where 0.5 was allowed and predicting no change gives 1.03", "least_change_taken_as_resolved": "0.65 eV"}}, "failed": {"barrier for electrons": "an error in a change of 1.63 eV, against a bar of 0.50 and 1.60 for predicting no change"}}, "known_limit": "Against 12 measured cases on GaN and SiC, ten of this method's conduction edges were within about 0.8 eV, as often high as low. MgO's was about 3 eV too low, and that of an oxide of Al and Ti 1.5 eV too high. So a change in the barrier for electrons between insulators was no better than predicting none.", "caveats": ["By our own rule, a cell is partly crystallised if its cations' strongest Bragg peak is over half a perfect crystal's. Glassy ones have 0.15 to 0.4 of it, and some lie between.", "The hybrid's gaps of these glasses can miss those of real films by about 2 eV either way. Silica's is 9.9 eV against a measured 8.9 (Afanas'ev and Stesmans, 2000), and MgO's barriers on GaN are 2.3 eV for holes and 0.1 for electrons, against a measured 1.2 and 2.8 (Supardan and colleagues, 2019)."], "against_photoemission": "This very pair wasn't compared. In the check's Al₂O₃ on GaN, the insulator's conduction edge over the channel's valence edge is 0.13 eV above the median of 3 series of measurements (whose values span 0.8 eV), and the barrier for holes is within 0.1 eV of the median of 2 series of measurements (whose values span 0.8 eV). This design may miss by another amount.", "quench_ps": 13.8, "partly_crystallised": false, "strongest_bragg_peak_of_the_cations": 0.18, "barriers_ev": {"electrons": 2.636, "holes": 1.103}, "r2scan_gap_at_one_k_point_ev": 2.168, "largest_force_left_ev_angstrom": 0.085, "structure_from_learned_potential": {"lattice_angstrom": [[9.567, 5.524, 0.0], [-9.567, 5.524, 0.0], [0.0, 0.0, 46.238]], "sites_fractional": [["Ga", 0.0065, 0.498, 0.6071], ["Ga", 0.1659, 0.8306, 0.6063], ["Ga", 0.0057, 0.0, 0.6047], ["Ga", 0.1693, 0.3331, 0.6048], ["Ga", 0.3371, 0.668, 0.6057], ["Ga", 0.3328, 0.158, 0.6086], ["Ga", 0.4991, 0.5027, 0.6048], ["Ga", 0.6765, 0.8325, 0.6078], ["Ga", 0.5076, 0.9948, 0.6102], ["Ga", 0.6694, 0.3297, 0.6054], ["Ga", 0.833, 0.6613, 0.6059], ["Ga", 0.8351, 0.1703, 0.6059], ["N", 0.1686, 0.6664, 0.5924], ["N", 0.3389, 0.9946, 0.5943], ["N", 0.1732, 0.1674, 0.5927], ["N", 0.3332, 0.5003, 0.5917], ["N", 0.5089, 0.8323, 0.5939], ["N", 0.4996, 0.3317, 0.5949], ["N", 0.669, 0.6649, 0.5921], ["N", 0.8375, 0.0026, 0.5937], ["N", 0.6648, 0.162, 0.5925], ["N", 0.838, 0.4964, 0.5932], ["N", 0.9988, 0.8284, 0.5923], ["N", 0.0032, 0.3325, 0.5919], ["Ga", 0.1666, 0.6666, 0.5505], ["Ga", 0.3349, 0.9992, 0.5515], ["Ga", 0.1681, 0.167, 0.5504], ["Ga", 0.3331, 0.5004, 0.5498], ["Ga", 0.5017, 0.8341, 0.5513], ["Ga", 0.4994, 0.3326, 0.5511], ["Ga", 0.6671, 0.6671, 0.5502], ["Ga", 0.8333, 0.0002, 0.5508], ["Ga", 0.6657, 0.1651, 0.5506], ["Ga", 0.8344, 0.4996, 0.5506], ["Ga", 0.9999, 0.8322, 0.5502], ["Ga", 0.0002, 0.3335, 0.5501], ["N", 0.0, 0.5, 0.5368], ["N", 0.1667, 0.8333, 0.5368], ["N", 0.0, 0.0, 0.5368], ["N", 0.1667, 0.3333, 0.5368], ["N", 0.3333, 0.6667, 0.5368], ["N", 0.3333, 0.1667, 0.5368], ["N", 0.5, 0.5, 0.5368], ["N", 0.6667, 0.8333, 0.5368], ["N", 0.5, 0.0, 0.5368], ["N", 0.6667, 0.3333, 0.5368], ["N", 0.8333, 0.6667, 0.5368], ["N", 0.8333, 0.1667, 0.5368], ["Ga", 0.0, 0.5, 0.4945], ["Ga", 0.1667, 0.8333, 0.4945], ["Ga", 0.0, 0.0, 0.4945], ["Ga", 0.1667, 0.3333, 0.4945], ["Ga", 0.3333, 0.6667, 0.4945], ["Ga", 0.3333, 0.1667, 0.4945], ["Ga", 0.5, 0.5, 0.4945], ["Ga", 0.6667, 0.8333, 0.4945], ["Ga", 0.5, 0.0, 0.4945], ["Ga", 0.6667, 0.3333, 0.4945], ["Ga", 0.8333, 0.6667, 0.4945], ["Ga", 0.8333, 0.1667, 0.4945], ["N", 0.1667, 0.6667, 0.4806], ["N", 0.3333, 1.0, 0.4806], ["N", 0.1667, 0.1667, 0.4806], ["N", 0.3333, 0.5, 0.4806], ["N", 0.5, 0.8333, 0.4806], ["N", 0.5, 0.3333, 0.4806], ["N", 0.6667, 0.6667, 0.4806], ["N", 0.8333, 1.0, 0.4806], ["N", 0.6667, 0.1667, 0.4806], ["N", 0.8333, 0.5, 0.4806], ["N", 0.0, 0.8333, 0.4806], ["N", 1.0, 0.3333, 0.4806], ["Ga", 0.1667, 0.6667, 0.4383], ["Ga", 0.3333, 1.0, 0.4383], ["Ga", 0.1667, 0.1667, 0.4383], ["Ga", 0.3333, 0.5, 0.4383], ["Ga", 0.5, 0.8333, 0.4383], ["Ga", 0.5, 0.3333, 0.4383], ["Ga", 0.6667, 0.6667, 0.4383], ["Ga", 0.8333, 1.0, 0.4383], ["Ga", 0.6667, 0.1667, 0.4383], ["Ga", 0.8333, 0.5, 0.4383], ["Ga", 0.0, 0.8333, 0.4383], ["Ga", 1.0, 0.3333, 0.4383], ["N", 0.0, 0.5, 0.4245], ["N", 0.1667, 0.8333, 0.4245], ["N", 0.0, 0.0, 0.4245], ["N", 0.1667, 0.3333, 0.4245], ["N", 0.3333, 0.6667, 0.4245], ["N", 0.3333, 0.1667, 0.4245], ["N", 0.5, 0.5, 0.4245], ["N", 0.6667, 0.8333, 0.4245], ["N", 0.5, 0.0, 0.4245], ["N", 0.6667, 0.3333, 0.4245], ["N", 0.8333, 0.6667, 0.4245], ["N", 0.8333, 0.1667, 0.4245], ["Ga", 0.0, 0.5, 0.3821], ["Ga", 0.1667, 0.8333, 0.3821], ["Ga", 0.0, 0.0, 0.3821], ["Ga", 0.1667, 0.3333, 0.3821], ["Ga", 0.3333, 0.6667, 0.3821], ["Ga", 0.3333, 0.1667, 0.3821], ["Ga", 0.5, 0.5, 0.3821], ["Ga", 0.6667, 0.8333, 0.3821], ["Ga", 0.5, 0.0, 0.3821], ["Ga", 0.6667, 0.3333, 0.3821], ["Ga", 0.8333, 0.6667, 0.3821], ["Ga", 0.8333, 0.1667, 0.3821], ["N", 0.1667, 0.6667, 0.3683], ["N", 0.3333, 1.0, 0.3683], ["N", 0.1667, 0.1667, 0.3683], ["N", 0.3333, 0.5, 0.3683], ["N", 0.5, 0.8333, 0.3683], ["N", 0.5, 0.3333, 0.3683], ["N", 0.6667, 0.6667, 0.3683], ["N", 0.8333, 1.0, 0.3683], ["N", 0.6667, 0.1667, 0.3683], ["N", 0.8333, 0.5, 0.3683], ["N", 0.0, 0.8333, 0.3683], ["N", 1.0, 0.3333, 0.3683], ["H", 0.3333, 1.0, 0.3462], ["H", 0.1667, 0.1667, 0.3462], ["H", 0.3333, 0.5, 0.3462], ["H", 0.5, 0.8333, 0.3462], ["H", 0.6667, 0.6667, 0.3462], ["H", 0.6667, 0.1667, 0.3462], ["H", 0.8333, 0.5, 0.3462], ["H", 0.0, 0.8333, 0.3462], ["H", 1.0, 0.3333, 0.3462], ["Ga", 0.9975, 0.5004, 0.9987], ["Ga", 0.1661, 0.8323, 0.9981], ["Ga", 0.9972, 0.9984, 0.9987], ["Ga", 0.1667, 0.3373, 0.0006], ["Ga", 0.3328, 0.6691, 0.002], ["Ga", 0.3289, 0.1643, 0.0008], ["Ga", 0.4983, 0.4998, 0.003], ["Ga", 0.6653, 0.8388, 1.0], ["Ga", 0.4945, 0.996, 0.9989], ["Ga", 0.6618, 0.3347, 0.0017], ["Ga", 0.8301, 0.6688, 0.9998], ["Ga", 0.8384, 0.1699, 0.0003], ["N", 0.1632, 0.6662, 0.0132], ["N", 0.3307, 0.9985, 0.0136], ["N", 0.1622, 0.1672, 0.0129], ["N", 0.3316, 0.5022, 0.015], ["N", 0.4988, 0.8348, 0.0146], ["N", 0.4938, 0.3306, 0.0157], ["N", 0.6643, 0.6694, 0.0141], ["N", 0.8355, 0.003, 0.0143], ["N", 0.6648, 0.1652, 0.0121], ["N", 0.8325, 0.5022, 0.0134], ["N", 0.0009, 0.8333, 0.0132], ["N", 0.0008, 0.3375, 0.0143], ["Ga", 0.1656, 0.6667, 0.0559], ["Ga", 0.333, 0.9994, 0.0559], ["Ga", 0.1656, 0.1664, 0.0558], ["Ga", 0.3328, 0.5001, 0.0569], ["Ga", 0.5005, 0.8339, 0.0565], ["Ga", 0.499, 0.3326, 0.0571], ["Ga", 0.667, 0.6676, 0.0563], ["Ga", 0.8342, 0.0005, 0.0561], ["Ga", 0.6663, 0.1658, 0.0556], ["Ga", 0.834, 0.5009, 0.0559], ["Ga", 0.0007, 0.8336, 0.0556], ["Ga", 0.0002, 0.3342, 0.0563], ["N", 0.0, 0.5, 0.07], ["N", 0.1667, 0.8333, 0.07], ["N", 0.0, 0.0, 0.07], ["N", 0.1667, 0.3333, 0.07], ["N", 0.3333, 0.6667, 0.07], ["N", 0.3333, 0.1667, 0.07], ["N", 0.5, 0.5, 0.07], ["N", 0.6667, 0.8333, 0.07], ["N", 0.5, 0.0, 0.07], ["N", 0.6667, 0.3333, 0.07], ["N", 0.8333, 0.6667, 0.07], ["N", 0.8333, 0.1667, 0.07], ["Ga", 0.0, 0.5, 0.1123], ["Ga", 0.1667, 0.8333, 0.1123], ["Ga", 0.0, 0.0, 0.1123], ["Ga", 0.1667, 0.3333, 0.1123], ["Ga", 0.3333, 0.6667, 0.1123], ["Ga", 0.3333, 0.1667, 0.1123], ["Ga", 0.5, 0.5, 0.1123], ["Ga", 0.6667, 0.8333, 0.1123], ["Ga", 0.5, 0.0, 0.1123], ["Ga", 0.6667, 0.3333, 0.1123], ["Ga", 0.8333, 0.6667, 0.1123], ["Ga", 0.8333, 0.1667, 0.1123], ["N", 0.1667, 0.6667, 0.1262], ["N", 0.3333, 1.0, 0.1262], ["N", 0.1667, 0.1667, 0.1262], ["N", 0.3333, 0.5, 0.1262], ["N", 0.5, 0.8333, 0.1262], ["N", 0.5, 0.3333, 0.1262], ["N", 0.6667, 0.6667, 0.1262], ["N", 0.8333, 1.0, 0.1262], ["N", 0.6667, 0.1667, 0.1262], ["N", 0.8333, 0.5, 0.1262], ["N", 0.0, 0.8333, 0.1262], ["N", 1.0, 0.3333, 0.1262], ["Ga", 0.1667, 0.6667, 0.1685], ["Ga", 0.3333, 1.0, 0.1685], ["Ga", 0.1667, 0.1667, 0.1685], ["Ga", 0.3333, 0.5, 0.1685], ["Ga", 0.5, 0.8333, 0.1685], ["Ga", 0.5, 0.3333, 0.1685], ["Ga", 0.6667, 0.6667, 0.1685], ["Ga", 0.8333, 1.0, 0.1685], ["Ga", 0.6667, 0.1667, 0.1685], ["Ga", 0.8333, 0.5, 0.1685], ["Ga", 0.0, 0.8333, 0.1685], ["Ga", 1.0, 0.3333, 0.1685], ["N", 0.0, 0.5, 0.1824], ["N", 0.1667, 0.8333, 0.1824], ["N", 0.0, 0.0, 0.1824], ["N", 0.1667, 0.3333, 0.1824], ["N", 0.3333, 0.6667, 0.1824], ["N", 0.3333, 0.1667, 0.1824], ["N", 0.5, 0.5, 0.1824], ["N", 0.6667, 0.8333, 0.1824], ["N", 0.5, 0.0, 0.1824], ["N", 0.6667, 0.3333, 0.1824], ["N", 0.8333, 0.6667, 0.1824], ["N", 0.8333, 0.1667, 0.1824], ["Ga", 0.0, 0.5, 0.2247], ["Ga", 0.1667, 0.8333, 0.2247], ["Ga", 0.0, 0.0, 0.2247], ["Ga", 0.1667, 0.3333, 0.2247], ["Ga", 0.3333, 0.6667, 0.2247], ["Ga", 0.3333, 0.1667, 0.2247], ["Ga", 0.5, 0.5, 0.2247], ["Ga", 0.6667, 0.8333, 0.2247], ["Ga", 0.5, 0.0, 0.2247], ["Ga", 0.6667, 0.3333, 0.2247], ["Ga", 0.8333, 0.6667, 0.2247], ["Ga", 0.8333, 0.1667, 0.2247], ["N", 0.1667, 0.6667, 0.2385], ["N", 0.3333, 1.0, 0.2385], ["N", 0.1667, 0.1667, 0.2385], ["N", 0.3333, 0.5, 0.2385], ["N", 0.5, 0.8333, 0.2385], ["N", 0.5, 0.3333, 0.2385], ["N", 0.6667, 0.6667, 0.2385], ["N", 0.8333, 1.0, 0.2385], ["N", 0.6667, 0.1667, 0.2385], ["N", 0.8333, 0.5, 0.2385], ["N", 0.0, 0.8333, 0.2385], ["N", 1.0, 0.3333, 0.2385], ["H", 0.3333, 1.0, 0.2606], ["H", 0.1667, 0.1667, 0.2606], ["H", 0.3333, 0.5, 0.2606], ["H", 0.5, 0.8333, 0.2606], ["H", 0.6667, 0.6667, 0.2606], ["H", 0.6667, 0.1667, 0.2606], ["H", 0.8333, 0.5, 0.2606], ["H", 0.0, 0.8333, 0.2606], ["H", 1.0, 0.3333, 0.2606], ["O", 0.0914, 0.0493, 0.7488], ["O", 0.8669, 0.3162, 0.8546], ["O", 0.882, 0.5159, 0.6931], ["O", 0.0322, 0.1909, 0.8593], ["O", 0.5989, 0.0581, 0.8445], ["O", 0.7374, 0.9425, 0.695], ["Al", 0.8799, 0.9542, 0.6689], ["O", 0.8701, 0.1951, 0.9605], ["O", 0.4977, 0.3303, 0.9124], ["O", 0.7844, 0.6144, 0.645], ["Al", 0.6735, 0.5178, 0.8577], ["O", 0.2019, 0.9626, 0.7028], ["O", 0.3133, 0.2452, 0.7879], ["O", 0.5988, 0.444, 0.681], ["Al", 0.2908, 0.6277, 0.7879], ["Al", 0.9033, 0.3992, 0.7129], ["Al", 0.21, 0.4818, 0.7233], ["O", 0.0876, 0.7639, 0.7406], ["Al", 0.8149, 0.832, 0.9462], ["O", 0.3311, 0.6922, 0.6449], ["O", 0.8171, 0.6802, 0.96], ["O", 0.6352, 0.3602, 0.9637], ["Al", 0.0484, 0.6006, 0.7637], ["O", 0.3214, 0.122, 0.6481], ["O", 0.3823, 0.5327, 0.9122], ["Al", 0.4453, 0.4854, 0.8269], ["O", 0.955, 0.1478, 0.7955], ["Al", 0.4581, 0.6457, 0.8823], ["O", 0.7879, 0.8238, 0.9102], ["O", 0.6234, 0.6798, 0.6981], ["O", 0.6024, 0.0263, 0.7871], ["O", 0.4571, 0.4702, 0.9635], ["Al", 0.9221, 0.2349, 0.8793], ["O", 0.3404, 0.3127, 0.685], ["O", 0.2271, 0.6093, 0.7492], ["O", 0.9206, 0.6105, 0.7854], ["O", 0.3348, 0.3189, 0.8429], ["Y", 0.4851, 0.466, 0.7222], ["O", 0.1741, 0.1391, 0.8987], ["O", 0.9824, 0.483, 0.9581], ["O", 0.5666, 0.8319, 0.8812], ["Al", 0.1332, 0.9526, 0.667], ["Al", 0.4995, 0.1431, 0.7271], ["O", 0.6438, 0.2323, 0.7492], ["O", 0.7895, 0.0769, 0.8948], ["Al", 0.0104, 0.3467, 0.9442], ["O", 0.8744, 0.936, 0.8565], ["O", 0.9588, 0.8772, 0.6904], ["Al", 0.6726, 0.1697, 0.6655], ["Y", 0.1631, 0.9948, 0.9311], ["Al", 0.9298, 0.0124, 0.7676], ["O", 0.3292, 0.169, 0.9606], ["O", 0.7926, 0.5758, 0.8919], ["O", 0.6722, 0.3148, 0.6461], ["O", 0.0208, 0.9893, 0.6436], ["Al", 0.2413, 0.7101, 0.8709], ["Al", 0.7543, 0.9093, 0.8837], ["O", 0.8805, 0.8992, 0.7983], ["O", 0.8441, 0.2152, 0.6448], ["O", 0.4149, 0.957, 0.7351], ["O", 0.7162, 0.8171, 0.6473], ["Y", 0.235, 0.3458, 0.8821], ["Al", 0.1729, 0.6741, 0.6602], ["Al", 0.4939, 0.9471, 0.874], ["Al", 0.5858, 0.2542, 0.897], ["Al", 0.0118, 0.3121, 0.6641], ["Al", 0.4986, 0.8992, 0.7616], ["O", 0.0639, 0.6493, 0.8657], ["O", 0.3465, 0.5523, 0.6956], ["Al", 0.7059, 0.8179, 0.7238], ["O", 0.9885, 0.9673, 0.9586], ["O", 0.5275, 0.164, 0.6894], ["O", 0.1734, 0.3794, 0.9603], ["O", 0.7396, 0.2923, 0.9167], ["O", 0.6157, 0.5155, 0.7591], ["Al", 0.3266, 0.4398, 0.6662], ["O", 0.2567, 0.3668, 0.7395], ["O", 0.1173, 0.5644, 0.7981], ["O", 0.5407, 0.5726, 0.8615], ["O", 0.7407, 0.3221, 0.8078], ["O", 0.5611, 0.0002, 0.6495], ["Al", 0.9583, 0.0419, 0.8243], ["Al", 0.3315, 0.8124, 0.9431], ["Al", 0.6942, 0.2406, 0.8417], ["O", 0.3391, 0.6697, 0.961], ["O", 0.5571, 0.8117, 0.7387], ["O", 0.3942, 0.5683, 0.8026], ["Al", 0.8508, 0.1134, 0.7078], ["O", 0.2936, 0.5843, 0.8651], ["Al", 0.2441, 0.8455, 0.7201], ["O", 0.356, 0.8579, 0.8488], ["O", 0.9431, 0.4247, 0.7492], ["O", 0.6918, 0.8709, 0.9613], ["O", 0.9722, 0.1416, 0.6806], ["Al", 0.7604, 0.4735, 0.6673], ["O", 0.143, 0.812, 0.6471], ["O", 0.0499, 0.8748, 0.889], ["O", 0.1924, 0.8335, 0.9577], ["O", 0.3752, 0.8137, 0.7898], ["O", 0.2617, 0.7452, 0.6933], ["O", 0.0385, 0.5057, 0.647], ["Y", 0.8064, 0.2162, 0.7756], ["Y", 0.8105, 0.5007, 0.9341], ["Al", 0.6505, 0.6347, 0.6629], ["O", 0.0381, 0.3397, 0.9072], ["Al", 0.0262, 0.8875, 0.7266], ["O", 0.8491, 0.8358, 0.7439], ["Al", 0.2491, 0.213, 0.7529], ["O", 0.4131, 0.1059, 0.8145], ["O", 0.4073, 0.2298, 0.7372], ["Al", 0.2912, 0.1648, 0.8216], ["Y", 0.5528, 0.3155, 0.7824], ["O", 0.4797, 0.9632, 0.959], ["O", 0.3192, 0.7923, 0.9053], ["Y", 0.6791, 0.0805, 0.9335], ["O", 0.8541, 0.0875, 0.744], ["Al", 0.341, 0.5193, 0.948], ["Al", 0.9434, 0.7088, 0.8737], ["Y", 0.7727, 0.6716, 0.7909], ["Al", 0.4582, 0.9692, 0.816], ["O", 0.1723, 0.3562, 0.6452], ["Al", 0.4495, 0.2528, 0.6725], ["O", 0.483, 0.5418, 0.6444], ["O", 0.7862, 0.225, 0.6983], ["Y", 0.949, 0.5186, 0.8266], ["O", 0.1225, 0.044, 0.8344], ["O", 0.0599, 0.4022, 0.6994], ["O", 0.5128, 0.0713, 0.8997], ["O", 0.6008, 0.4834, 0.8178], ["Al", 0.4739, 0.3281, 0.9488], ["O", 0.6266, 0.3312, 0.862], ["Al", 0.0583, 0.026, 0.8713], ["Y", 0.4815, 0.7906, 0.6826], ["O", 0.8415, 0.644, 0.8406]]}, "structure_after_r2scan": {"lattice_angstrom": [[9.567, 5.524, 0.0], [-9.567, 5.524, 0.0], [0.0, 0.0, 46.238]], "sites_fractional": [["Ga", 0.0055, 0.5005, 0.6073], ["Ga", 0.166, 0.8317, 0.6063], ["Ga", 0.0044, 0.9999, 0.605], ["Ga", 0.1669, 0.3336, 0.6052], ["Ga", 0.3361, 0.6685, 0.606], ["Ga", 0.3327, 0.159, 0.6087], ["Ga", 0.4974, 0.5024, 0.605], ["Ga", 0.6753, 0.8321, 0.608], ["Ga", 0.5072, 0.9951, 0.6102], ["Ga", 0.6704, 0.3306, 0.6056], ["Ga", 0.8317, 0.661, 0.6063], ["Ga", 0.8352, 0.1701, 0.6061], ["N", 0.1688, 0.6679, 0.5922], ["N", 0.3387, 0.9958, 0.5942], ["N", 0.172, 0.168, 0.5929], ["N", 0.3314, 0.5001, 0.5918], ["N", 0.5082, 0.8324, 0.5939], ["N", 0.4999, 0.3323, 0.5949], ["N", 0.6678, 0.6646, 0.5921], ["N", 0.8366, 0.002, 0.5935], ["N", 0.6653, 0.1625, 0.5926], ["N", 0.837, 0.4977, 0.5928], ["N", 0.9981, 0.8287, 0.5925], ["N", 0.0019, 0.3341, 0.5921], ["Ga", 0.1667, 0.6668, 0.5506], ["Ga", 0.3349, 0.9993, 0.5516], ["Ga", 0.168, 0.1673, 0.5507], ["Ga", 0.3327, 0.5004, 0.5501], ["Ga", 0.5016, 0.8341, 0.5514], ["Ga", 0.4995, 0.3327, 0.5513], ["Ga", 0.6671, 0.6671, 0.5504], ["Ga", 0.8332, 0.0002, 0.551], ["Ga", 0.6658, 0.1651, 0.5508], ["Ga", 0.8344, 0.5, 0.5507], ["Ga", 0.9997, 0.8321, 0.5505], ["Ga", 0.0001, 0.3338, 0.5504], ["N", 0.0, 0.5, 0.5368], ["N", 0.1667, 0.8333, 0.5368], ["N", 0.0, 0.0, 0.5368], ["N", 0.1667, 0.3333, 0.5368], ["N", 0.3333, 0.6667, 0.5368], ["N", 0.3333, 0.1667, 0.5368], ["N", 0.5, 0.5, 0.5368], ["N", 0.6667, 0.8333, 0.5368], ["N", 0.5, 0.0, 0.5368], ["N", 0.6667, 0.3333, 0.5368], ["N", 0.8333, 0.6667, 0.5368], ["N", 0.8333, 0.1667, 0.5368], ["Ga", 0.0, 0.5, 0.4945], ["Ga", 0.1667, 0.8333, 0.4945], ["Ga", 0.0, 0.0, 0.4945], ["Ga", 0.1667, 0.3333, 0.4945], ["Ga", 0.3333, 0.6667, 0.4945], ["Ga", 0.3333, 0.1667, 0.4945], ["Ga", 0.5, 0.5, 0.4945], ["Ga", 0.6667, 0.8333, 0.4945], ["Ga", 0.5, 0.0, 0.4945], ["Ga", 0.6667, 0.3333, 0.4945], ["Ga", 0.8333, 0.6667, 0.4945], ["Ga", 0.8333, 0.1667, 0.4945], ["N", 0.1667, 0.6667, 0.4806], ["N", 0.3333, 1.0, 0.4806], ["N", 0.1667, 0.1667, 0.4806], ["N", 0.3333, 0.5, 0.4806], ["N", 0.5, 0.8333, 0.4806], ["N", 0.5, 0.3333, 0.4806], ["N", 0.6667, 0.6667, 0.4806], ["N", 0.8333, 1.0, 0.4806], ["N", 0.6667, 0.1667, 0.4806], ["N", 0.8333, 0.5, 0.4806], ["N", 0.0, 0.8333, 0.4806], ["N", 1.0, 0.3333, 0.4806], ["Ga", 0.1667, 0.6667, 0.4383], ["Ga", 0.3333, 1.0, 0.4383], ["Ga", 0.1667, 0.1667, 0.4383], ["Ga", 0.3333, 0.5, 0.4383], ["Ga", 0.5, 0.8333, 0.4383], ["Ga", 0.5, 0.3333, 0.4383], ["Ga", 0.6667, 0.6667, 0.4383], ["Ga", 0.8333, 1.0, 0.4383], ["Ga", 0.6667, 0.1667, 0.4383], ["Ga", 0.8333, 0.5, 0.4383], ["Ga", 0.0, 0.8333, 0.4383], ["Ga", 1.0, 0.3333, 0.4383], ["N", 0.0, 0.5, 0.4245], ["N", 0.1667, 0.8333, 0.4245], ["N", 0.0, 0.0, 0.4245], ["N", 0.1667, 0.3333, 0.4245], ["N", 0.3333, 0.6667, 0.4245], ["N", 0.3333, 0.1667, 0.4245], ["N", 0.5, 0.5, 0.4245], ["N", 0.6667, 0.8333, 0.4245], ["N", 0.5, 0.0, 0.4245], ["N", 0.6667, 0.3333, 0.4245], ["N", 0.8333, 0.6667, 0.4245], ["N", 0.8333, 0.1667, 0.4245], ["Ga", 0.0, 0.5, 0.3821], ["Ga", 0.1667, 0.8333, 0.3821], ["Ga", 0.0, 0.0, 0.3821], ["Ga", 0.1667, 0.3333, 0.3821], ["Ga", 0.3333, 0.6667, 0.3821], ["Ga", 0.3333, 0.1667, 0.3821], ["Ga", 0.5, 0.5, 0.3821], ["Ga", 0.6667, 0.8333, 0.3821], ["Ga", 0.5, 0.0, 0.3821], ["Ga", 0.6667, 0.3333, 0.3821], ["Ga", 0.8333, 0.6667, 0.3821], ["Ga", 0.8333, 0.1667, 0.3821], ["N", 0.1667, 0.6667, 0.3683], ["N", 0.3333, 1.0, 0.3683], ["N", 0.1667, 0.1667, 0.3683], ["N", 0.3333, 0.5, 0.3683], ["N", 0.5, 0.8333, 0.3683], ["N", 0.5, 0.3333, 0.3683], ["N", 0.6667, 0.6667, 0.3683], ["N", 0.8333, 1.0, 0.3683], ["N", 0.6667, 0.1667, 0.3683], ["N", 0.8333, 0.5, 0.3683], ["N", 0.0, 0.8333, 0.3683], ["N", 1.0, 0.3333, 0.3683], ["H", 0.3333, 1.0, 0.3462], ["H", 0.1667, 0.1667, 0.3462], ["H", 0.3333, 0.5, 0.3462], ["H", 0.5, 0.8333, 0.3462], ["H", 0.6667, 0.6667, 0.3462], ["H", 0.6667, 0.1667, 0.3462], ["H", 0.8333, 0.5, 0.3462], ["H", 0.0, 0.8333, 0.3462], ["H", 1.0, 0.3333, 0.3462], ["Ga", 0.9972, 0.5009, 0.9986], ["Ga", 0.1658, 0.8331, 0.9981], ["Ga", 0.9969, 0.9987, 0.9984], ["Ga", 0.1663, 0.338, 0.0004], ["Ga", 0.3326, 0.6696, 0.0019], ["Ga", 0.3289, 0.1648, 0.0005], ["Ga", 0.498, 0.5001, 0.0028], ["Ga", 0.665, 0.8389, 1.0], ["Ga", 0.4944, 0.9965, 0.9987], ["Ga", 0.6617, 0.3354, 0.0016], ["Ga", 0.8298, 0.669, 0.9996], ["Ga", 0.8383, 0.17, 0.9999], ["N", 0.1632, 0.6667, 0.0132], ["N", 0.3309, 0.9993, 0.0136], ["N", 0.1621, 0.1677, 0.0127], ["N", 0.3314, 0.5027, 0.015], ["N", 0.4986, 0.8352, 0.0146], ["N", 0.4936, 0.3311, 0.0157], ["N", 0.6641, 0.6694, 0.014], ["N", 0.8356, 0.0035, 0.0142], ["N", 0.665, 0.1658, 0.012], ["N", 0.8324, 0.5027, 0.0134], ["N", 0.0007, 0.8339, 0.0131], ["N", 0.0006, 0.3379, 0.0142], ["Ga", 0.1655, 0.6667, 0.0557], ["Ga", 0.3331, 0.9995, 0.0557], ["Ga", 0.1655, 0.1665, 0.0556], ["Ga", 0.3328, 0.5002, 0.0568], ["Ga", 0.5005, 0.834, 0.0563], ["Ga", 0.4988, 0.3326, 0.057], ["Ga", 0.6669, 0.6676, 0.0561], ["Ga", 0.8343, 0.0007, 0.056], ["Ga", 0.6662, 0.1658, 0.0553], ["Ga", 0.834, 0.5011, 0.0558], ["Ga", 0.0006, 0.8336, 0.0554], ["Ga", 0.0001, 0.3342, 0.0561], ["N", 0.0, 0.5, 0.07], ["N", 0.1667, 0.8333, 0.07], ["N", 0.0, 0.0, 0.07], ["N", 0.1667, 0.3333, 0.07], ["N", 0.3333, 0.6667, 0.07], ["N", 0.3333, 0.1667, 0.07], ["N", 0.5, 0.5, 0.07], ["N", 0.6667, 0.8333, 0.07], ["N", 0.5, 0.0, 0.07], ["N", 0.6667, 0.3333, 0.07], ["N", 0.8333, 0.6667, 0.07], ["N", 0.8333, 0.1667, 0.07], ["Ga", 0.0, 0.5, 0.1123], ["Ga", 0.1667, 0.8333, 0.1123], ["Ga", 0.0, 0.0, 0.1123], ["Ga", 0.1667, 0.3333, 0.1123], ["Ga", 0.3333, 0.6667, 0.1123], ["Ga", 0.3333, 0.1667, 0.1123], ["Ga", 0.5, 0.5, 0.1123], ["Ga", 0.6667, 0.8333, 0.1123], ["Ga", 0.5, 0.0, 0.1123], ["Ga", 0.6667, 0.3333, 0.1123], ["Ga", 0.8333, 0.6667, 0.1123], ["Ga", 0.8333, 0.1667, 0.1123], ["N", 0.1667, 0.6667, 0.1262], ["N", 0.3333, 1.0, 0.1262], ["N", 0.1667, 0.1667, 0.1262], ["N", 0.3333, 0.5, 0.1262], ["N", 0.5, 0.8333, 0.1262], ["N", 0.5, 0.3333, 0.1262], ["N", 0.6667, 0.6667, 0.1262], ["N", 0.8333, 1.0, 0.1262], ["N", 0.6667, 0.1667, 0.1262], ["N", 0.8333, 0.5, 0.1262], ["N", 0.0, 0.8333, 0.1262], ["N", 1.0, 0.3333, 0.1262], ["Ga", 0.1667, 0.6667, 0.1685], ["Ga", 0.3333, 1.0, 0.1685], ["Ga", 0.1667, 0.1667, 0.1685], ["Ga", 0.3333, 0.5, 0.1685], ["Ga", 0.5, 0.8333, 0.1685], ["Ga", 0.5, 0.3333, 0.1685], ["Ga", 0.6667, 0.6667, 0.1685], ["Ga", 0.8333, 1.0, 0.1685], ["Ga", 0.6667, 0.1667, 0.1685], ["Ga", 0.8333, 0.5, 0.1685], ["Ga", 0.0, 0.8333, 0.1685], ["Ga", 1.0, 0.3333, 0.1685], ["N", 0.0, 0.5, 0.1824], ["N", 0.1667, 0.8333, 0.1824], ["N", 0.0, 0.0, 0.1824], ["N", 0.1667, 0.3333, 0.1824], ["N", 0.3333, 0.6667, 0.1824], ["N", 0.3333, 0.1667, 0.1824], ["N", 0.5, 0.5, 0.1824], ["N", 0.6667, 0.8333, 0.1824], ["N", 0.5, 0.0, 0.1824], ["N", 0.6667, 0.3333, 0.1824], ["N", 0.8333, 0.6667, 0.1824], ["N", 0.8333, 0.1667, 0.1824], ["Ga", 0.0, 0.5, 0.2247], ["Ga", 0.1667, 0.8333, 0.2247], ["Ga", 0.0, 0.0, 0.2247], ["Ga", 0.1667, 0.3333, 0.2247], ["Ga", 0.3333, 0.6667, 0.2247], ["Ga", 0.3333, 0.1667, 0.2247], ["Ga", 0.5, 0.5, 0.2247], ["Ga", 0.6667, 0.8333, 0.2247], ["Ga", 0.5, 0.0, 0.2247], ["Ga", 0.6667, 0.3333, 0.2247], ["Ga", 0.8333, 0.6667, 0.2247], ["Ga", 0.8333, 0.1667, 0.2247], ["N", 0.1667, 0.6667, 0.2385], ["N", 0.3333, 1.0, 0.2385], ["N", 0.1667, 0.1667, 0.2385], ["N", 0.3333, 0.5, 0.2385], ["N", 0.5, 0.8333, 0.2385], ["N", 0.5, 0.3333, 0.2385], ["N", 0.6667, 0.6667, 0.2385], ["N", 0.8333, 1.0, 0.2385], ["N", 0.6667, 0.1667, 0.2385], ["N", 0.8333, 0.5, 0.2385], ["N", 0.0, 0.8333, 0.2385], ["N", 1.0, 0.3333, 0.2385], ["H", 0.3333, 1.0, 0.2606], ["H", 0.1667, 0.1667, 0.2606], ["H", 0.3333, 0.5, 0.2606], ["H", 0.5, 0.8333, 0.2606], ["H", 0.6667, 0.6667, 0.2606], ["H", 0.6667, 0.1667, 0.2606], ["H", 0.8333, 0.5, 0.2606], ["H", 0.0, 0.8333, 0.2606], ["H", 1.0, 0.3333, 0.2606], ["O", 0.0872, 0.0467, 0.7485], ["O", 0.8674, 0.3162, 0.8548], ["O", 0.8686, 0.5102, 0.6955], ["O", 0.0343, 0.1902, 0.8603], ["O", 0.6001, 0.0587, 0.844], ["O", 0.7315, 0.936, 0.6951], ["Al", 0.8746, 0.9475, 0.6694], ["O", 0.8689, 0.1954, 0.9603], ["O", 0.5005, 0.3337, 0.9124], ["O", 0.7807, 0.6117, 0.6451], ["Al", 0.6724, 0.5174, 0.8573], ["O", 0.1999, 0.9637, 0.7028], ["O", 0.3112, 0.2413, 0.7872], ["O", 0.5919, 0.4381, 0.6795], ["Al", 0.2893, 0.6265, 0.7879], ["Al", 0.8975, 0.3941, 0.7134], ["Al", 0.2049, 0.479, 0.7236], ["O", 0.0869, 0.7644, 0.7407], ["Al", 0.8135, 0.832, 0.9461], ["O", 0.3271, 0.6911, 0.6451], ["O", 0.8161, 0.6805, 0.9599], ["O", 0.6344, 0.3615, 0.9638], ["Al", 0.048, 0.5975, 0.7637], ["O", 0.321, 0.1253, 0.648], ["O", 0.383, 0.534, 0.9121], ["Al", 0.4447, 0.4852, 0.8264], ["O", 0.9525, 0.142, 0.7956], ["Al", 0.4577, 0.6468, 0.882], ["O", 0.7833, 0.8226, 0.9102], ["O", 0.6197, 0.6745, 0.6982], ["O", 0.5999, 0.0245, 0.787], ["O", 0.4547, 0.4698, 0.9635], ["Al", 0.9235, 0.2357, 0.8794], ["O", 0.3325, 0.3123, 0.6852], ["O", 0.224, 0.608, 0.7492], ["O", 0.9206, 0.6084, 0.7852], ["O", 0.3328, 0.3185, 0.8421], ["Y", 0.482, 0.4641, 0.7225], ["O", 0.1816, 0.1418, 0.8983], ["O", 0.9803, 0.4832, 0.9581], ["O", 0.5659, 0.8332, 0.8812], ["Al", 0.1274, 0.9506, 0.6676], ["Al", 0.5005, 0.1433, 0.7268], ["O", 0.6443, 0.2312, 0.7489], ["O", 0.7913, 0.0775, 0.8948], ["Al", 0.0091, 0.3478, 0.944], ["O", 0.8727, 0.9353, 0.8563], ["O", 0.9554, 0.8701, 0.69], ["Al", 0.6715, 0.1674, 0.6654], ["Y", 0.163, 0.9957, 0.9305], ["Al", 0.9255, 0.0073, 0.7676], ["O", 0.3289, 0.1695, 0.9604], ["O", 0.7914, 0.5768, 0.8914], ["O", 0.6856, 0.3162, 0.6457], ["O", 0.0177, 0.9906, 0.644], ["Al", 0.2404, 0.7121, 0.8711], ["Al", 0.7535, 0.9095, 0.8836], ["O", 0.8781, 0.8929, 0.7978], ["O", 0.8465, 0.2041, 0.6454], ["O", 0.4153, 0.9569, 0.7345], ["O", 0.7142, 0.8141, 0.6473], ["Y", 0.2366, 0.3482, 0.8815], ["Al", 0.1698, 0.6765, 0.6601], ["Al", 0.4954, 0.9495, 0.8734], ["Al", 0.5855, 0.2551, 0.8969], ["Al", 0.0076, 0.2948, 0.6661], ["Al", 0.4963, 0.8976, 0.7616], ["O", 0.0634, 0.6524, 0.8655], ["O", 0.3416, 0.5525, 0.6959], ["Al", 0.7006, 0.8118, 0.724], ["O", 0.9876, 0.9675, 0.9584], ["O", 0.5269, 0.1654, 0.689], ["O", 0.1721, 0.3802, 0.9603], ["O", 0.7385, 0.2925, 0.9169], ["O", 0.6139, 0.5123, 0.7586], ["Al", 0.3219, 0.4412, 0.6664], ["O", 0.2529, 0.3645, 0.7395], ["O", 0.116, 0.5598, 0.7982], ["O", 0.5386, 0.5716, 0.8612], ["O", 0.7399, 0.3216, 0.8078], ["O", 0.5594, 0.9992, 0.6492], ["Al", 0.9553, 0.0336, 0.8237], ["Al", 0.3294, 0.8126, 0.9431], ["Al", 0.695, 0.2413, 0.8417], ["O", 0.3385, 0.6703, 0.961], ["O", 0.5522, 0.8073, 0.7387], ["O", 0.3946, 0.5687, 0.8021], ["Al", 0.8426, 0.1048, 0.7087], ["O", 0.2929, 0.5862, 0.8653], ["Al", 0.2427, 0.8471, 0.7201], ["O", 0.3558, 0.8587, 0.8488], ["O", 0.9436, 0.4201, 0.7494], ["O", 0.6909, 0.8709, 0.9614], ["O", 0.971, 0.1325, 0.6834], ["Al", 0.7586, 0.4707, 0.6675], ["O", 0.1439, 0.817, 0.6469], ["O", 0.046, 0.8765, 0.8891], ["O", 0.1915, 0.8347, 0.958], ["O", 0.3719, 0.8126, 0.7897], ["O", 0.2576, 0.7458, 0.6932], ["O", 0.0304, 0.5161, 0.6468], ["Y", 0.8055, 0.2137, 0.7764], ["Y", 0.8081, 0.5013, 0.9335], ["Al", 0.6452, 0.63, 0.6629], ["O", 0.0391, 0.3412, 0.9073], ["Al", 0.0234, 0.8844, 0.7266], ["O", 0.8461, 0.8323, 0.7434], ["Al", 0.2458, 0.2101, 0.7523], ["O", 0.412, 0.1055, 0.8145], ["O", 0.405, 0.2277, 0.7363], ["Al", 0.2891, 0.1636, 0.8211], ["Y", 0.5514, 0.3129, 0.7823], ["O", 0.4789, 0.9636, 0.9589], ["O", 0.314, 0.7917, 0.9057], ["Y", 0.678, 0.0795, 0.9331], ["O", 0.8433, 0.0784, 0.7448], ["Al", 0.3397, 0.5199, 0.9477], ["Al", 0.942, 0.711, 0.8731], ["Y", 0.7709, 0.6669, 0.7904], ["Al", 0.4568, 0.9691, 0.8159], ["O", 0.1663, 0.356, 0.6456], ["Al", 0.4406, 0.2503, 0.6737], ["O", 0.4778, 0.5407, 0.6443], ["O", 0.7843, 0.2198, 0.6981], ["Y", 0.949, 0.5194, 0.8266], ["O", 0.121, 0.0423, 0.8342], ["O", 0.0555, 0.3991, 0.6993], ["O", 0.5129, 0.0721, 0.8993], ["O", 0.5991, 0.4809, 0.8176], ["Al", 0.4733, 0.3287, 0.9486], ["O", 0.6265, 0.3312, 0.8619], ["Al", 0.0593, 0.0305, 0.8712], ["Y", 0.4755, 0.788, 0.6835], ["O", 0.8397, 0.6442, 0.8402]]}, "definitions": "The barrier for holes is the channel's valence edge less the insulator's, and that for electrons is the insulator's conduction edge less the channel's. By our own rule, the glass's valence edge passes over one filled level for every 20 anions, which in oxides usually puts it 0.2 to 0.7 eV under the highest, and with nitrogen can put it further. Its conduction edge passes over up to as many empty levels that are spread over fewer than ten atoms.", "run_times": ["r²SCAN and HSE06 on the channel's crystal (4 atoms): 11 s on 16 vCPUs (Intel Xeon).", "melt, quench and vibrations of the glass with PET-MAD, 6 runs (115 atoms): 1,023 to 2,769 s each on 4 vCPUs (AMD EPYC, Intel Xeon).", "r²SCAN relaxation of the glass in the DFT code, 6 runs (115 atoms): 111 to 410 s each on 16 vCPUs (AMD EPYC, Intel Xeon).", "levels of the glass in the DFT code, once with HSE06 and twice with dielectric-dependent PBE0, 6 runs (115 atoms): 162 to 197 s each on 16 vCPUs (AMD EPYC).", "melt and quench of the insulator on the channel with PET-MAD, 10 runs (302 atoms): 783 to 1,766 s each on 16 vCPUs (AMD EPYC, Intel Xeon).", "r²SCAN relaxation of the stack in the DFT code, 10 runs (392 atoms): 323 to 1,390 s each on 16 vCPUs (AMD EPYC, Intel Xeon)."]}